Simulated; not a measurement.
{"formula": "Pd5Se4", "space_group": "P2_1/c", "property": "relaxed structure and formation energy", "method": {"name": "r²SCAN", "program": "dft", "known_error": "On compounds other than oxides and halides in our tests, it missed measured formation enthalpies by 0.06 eV per atom and volumes by 1.6% on average. Its competing phases and elements may have used any of our builds. Put on one zero, their energies agreed within 0.13 meV per atom in nine of ten, but about one magnetic run in fifty ended in another state."}, "notes": ["A learned potential took the relaxation's first steps, and DFT finished it. No distortion of lower symmetry was looked for, except any that an order of spins or orbitals brings, so the crystal may be unstable against one.", "The hull is built from a list of measured and predicted phases of these elements, in the same method. Most of those were relaxed by a learned potential and then loosely by DFT, which in a few left the potential's cell as it was.", "In our tests the cohesive energies of 22 transition metals missed by 0.4 eV per atom on average, and a compound carries its elements' errors in proportion.", "The states at the Fermi level are averaged over about 0.1 eV.", "A label such as Pd1 counts that element's sites, in the structure's order.", "The formation energy is relative to fcc Pd (ferromagnetic in r²SCAN, unlike the real metal; the moments lower that metal by about 10 meV per Pd atom) and trigonal Se.", "Our list of phases has no other structure of this formula, so none was compared."], "values": {"formation_energy_eV_per_atom": -0.327, "energy_above_hull_meV_per_atom": 31, "cohesive_energy_eV_per_atom": 3.73, "band_gap_eV": 0.0, "states_at_fermi_level_per_eV_per_atom": 0.39, "unenhanced_sommerfeld_coefficient_mJ_per_K2_per_mol_of_atoms": 0.91, "density_g_per_cm3": 8.32, "volume_Å3_per_atom": 18.81, "magnetic_order": "none", "dimensions_of_bonding": 3, "is_polar": false, "nearest_neighbours_Å": {"Pd–Se": 2.43}, "neighbours": {"Pd1": "2 Se at 2.43 Å (180° apart) and 4 Pd (2 at 2.67 and 2 at 2.70 Å)", "Pd2": "4 Se (2 at 2.45, 1 at 2.56 and 1 at 2.65 Å) and 2 Pd at 2.68 and 2.70 Å [PdSe₄, with angles of 79 to 161°; 1 more Se at 3.42 Å]", "Pd3": "3 Se (1 at 2.45, 1 at 2.49 and 1 at 2.51 Å) and 3 Pd (1 at 2.67, 1 at 2.68 and 1 at 2.79 Å)", "Se1": "4 Pd (1 at 2.43, 2 at 2.45 and 1 at 2.65 Å)", "Se2": "4 Pd at 2.45 to 2.56 Å"}, "lowest_mixture_of_other_formulas": [{"formula": "Pd17Se15", "space_group": "Pm-3m", "share_of_atoms": 0.769, "formation_energy_eV_per_atom": -0.375, "structure_is_from": "the Materials Project"}, {"formula": "Pd7Se4", "space_group": "P2_12_12", "share_of_atoms": 0.231, "formation_energy_eV_per_atom": -0.302, "structure_is_from": "the Materials Project"}], "energy_above_that_mixture_meV_per_atom": 31}, "structure": {"cell": {"a": 6.683, "b": 4.633, "c": 11.202, "beta": 102.48}, "sites": [["Pd", "2a", 0, 0, 0], ["Pd", "4e", 0.2246, 0.1618, 0.676], ["Pd", "4e", 0.3293, 0.6706, 0.0034], ["Se", "4e", 0.0865, 0.1355, 0.3641], ["Se", "4e", 0.4865, 0.5458, 0.3561]], "relaxed_in": "r²SCAN", "before_relaxation": {"source": "a calculated one from the Open Quantum Materials Database", "space_group": "P2_1/c", "cell": {"a": 6.695, "b": 4.669, "c": 11.21, "beta": 101.77}, "sites": [["Pd", "2a", 0, 0, 0], ["Pd", "4e", 0.2249, 0.165, 0.6776], ["Pd", "4e", 0.3296, 0.6686, 0.0023], ["Se", "4e", 0.0854, 0.1345, 0.3634], ["Se", "4e", 0.4867, 0.5396, 0.3562]]}}, "notes_on_the_results": {"notes": ["Through its 2 Se, Pd1 shares corners with 6 Pd (Pd–Se–Pd 101 to 115°). Through its 4 Se, Pd2 shares corners with 12 Pd (Pd–Se–Pd 100 to 121°). Through its 3 Se, Pd3 shares an edge with 1 Pd, and corners with 7 Pd (Pd–Se–Pd 100 to 115°).", "The relaxed crystal is itself among the listed phases, one built by analogy with a form of Pt₅Se₄.", "No lower state came from starting with parallel spins."]}, "run_times": {"relaxation_and_ground_state": ["The learned potential PET-MAD, first guess at the structure, which DFT may not use (18 atoms): 18 s on 4 vCPUs (AMD EPYC).", "r²SCAN single point (18 atoms, 32 k-points, spin-polarised): 33 s on 4 vCPUs (AMD EPYC).", "r²SCAN single point, 4 runs (18 atoms): from 9 s (108 k-points, light settings) to 27 s (288 k-points) on 16 vCPUs (AMD EPYC), summing to 69 s.", "r²SCAN relaxation (18 atoms, 120 k-points, 6 steps): 23 s on 16 vCPUs (AMD EPYC).", "r²SCAN single point with band energies (18 atoms, 144 k-points, bands at 213 k-points): 44 s on 16 vCPUs (AMD EPYC).", "Together these used 40 vCPU-minutes."]}}